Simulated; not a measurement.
{"formula": "BaCa2V2O8", "space_group": "R-3m", "property": "relaxed structure and formation energy", "method": {"name": "r²SCAN", "program": "dft", "known_error": "On oxides and halides in our tests, it missed measured formation enthalpies by 0.07 eV per atom and volumes by 1% on average. Its competing phases and elements may have used any of our builds. Put on one zero, their energies agreed within 0.13 meV per atom in nine of ten, but about one magnetic run in fifty ended in another state."}, "notes": ["A learned potential took the relaxation's first steps, and DFT finished it. No distortion of lower symmetry was looked for, except any that an order of spins or orbitals brings, so the crystal may be unstable against one.", "The hull is built from a list of measured and predicted phases of these elements, in the same method. Most of those were relaxed by a learned potential and then loosely by DFT, which in a few left the potential's cell as it was.", "In our tests the cohesive energies of 22 transition metals missed by 0.4 eV per atom on average, and a compound carries its elements' errors in proportion.", "A label such as O1 counts that element's sites, in the structure's order.", "The formation energy is relative to bcc Ba, fcc Ca, bcc V and O₂ molecules.", "In our tests on thirteen oxides of pentavalent V, the gap in r²SCAN was from 13% narrower than the measured one to 30% wider, and more often wider."], "structure": {"cell": {"a": 5.562, "c": 19.699}, "sites": [["Ba", "3a", 0, 0, 0], ["Ca", "6c", 0, 0, 0.2007], ["V", "6c", 0, 0, 0.4095], ["O", "6c", 0, 0, 0.3222], ["O", "18h", 0.1677, 0.8323, 0.107]], "relaxed_in": "r²SCAN", "before_relaxation": {"source": "a calculated one from the Open Quantum Materials Database", "space_group": "R-3m", "cell": {"a": 5.549, "c": 19.75}, "sites": [["Ba", "3a", 0, 0, 0], ["Ca", "6c", 0, 0, 0.2007], ["V", "6c", 0, 0, 0.4089], ["O", "6c", 0, 0, 0.3203], ["O", "18h", 0.166, 0.834, 0.1076]]}}, "values": {"formation_energy_eV_per_atom": -3.078, "energy_above_hull_meV_per_atom": 39, "cohesive_energy_eV_per_atom": 6.02, "band_gap_eV": 3.94, "gap_is_direct": false, "least_direct_gap_eV": 4.12, "density_g_per_cm3": 4.22, "volume_Å3_per_atom": 13.53, "magnetic_order": "none", "dimensions_of_bonding": 3, "is_polar": false, "nearest_neighbours_Å": {"V–O": 1.71, "Ca–O": 2.39, "Ba–O": 2.66}, "neighbours": {"Ba": "12 O (6 at 2.66 and 6 at 3.22 Å) [distorted BaO₁₂ icosahedron]", "Ca": "10 O (1 at 2.39, 3 at 2.45 and 6 at 2.83 Å)", "V": "4 O (3 at 1.71 and 1 at 1.72 Å) [VO₄ tetrahedron]", "O1": "1 V at 1.72 Å, 1 Ca at 2.39 Å and 3 Ba at 3.22 Å", "O2": "1 V at 1.71 Å, 3 Ca (1 at 2.45 and 2 at 2.83 Å) and 1 Ba at 2.66 Å"}, "shortest_distances_of_other_pairs_Å": {"Ca–V": 3.4, "Ca–Ca": 3.48, "Ba–V": 3.54, "V–V": 3.57, "Ba–Ca": 3.95}, "lowest_mixture_of_other_formulas": [{"formula": "BaCa6V4O17", "space_group": "R-3m", "share_of_atoms": 0.538, "formation_energy_eV_per_atom": -3.126, "structure_is_by_analogy": true}, {"formula": "Ba3V2O8", "space_group": "R-3m", "share_of_atoms": 0.25, "formation_energy_eV_per_atom": -3.145, "structure_is_from": "the Materials Project"}, {"formula": "Ca2V2O7", "space_group": "P-1", "share_of_atoms": 0.211, "formation_energy_eV_per_atom": -3.016, "structure_is_from": "the Materials Project"}], "energy_above_that_mixture_meV_per_atom": 29}, "notes_on_the_results": {"notes": ["Through its 12 O, Ba shares faces with 8 Ca, and edges with 6 Ba and 6 V. Through its 10 O, Ca shares faces with 4 Ba and 3 Ca, edges with 3 V, and corners with 6 Ca and 4 V. Through its 4 O, V shares edges with 3 Ba and 3 Ca, and corners with 4 Ca.", "The crystal lies 39 meV per atom above another structure of this formula, one from OQMD in space group R-3. That structure has a formation energy of −3.118 eV per atom and 13.6 Å³ per atom, and is listed with 13 atoms in its primitive cell. On its own mesh of k-points, that structure's gap is 4.2 eV in r²SCAN.", "No moments survive from a start with parallel spins.", "The band gap is indirect, from Γ to the zone-boundary point k = (0.5, 0, 0.5). The least direct gap lies at the zone-boundary point k = (0.5, 0, 0.5). Here k is in the reciprocal axes of the conventional cell."]}, "run_times": {"relaxation_and_ground_state": ["The learned potential PET-OMat, first guess at the structure, which DFT may not use (13 atoms): 12 s on 4 vCPUs (AMD EPYC).", "r²SCAN single point, 2 runs (13 atoms): 8 s (245 k-points) and 10 s (4×4×4 k-mesh, spin-polarised) on 4 vCPUs (AMD EPYC).", "r²SCAN relaxation (13 atoms, 4×4×4 k-mesh, 6 steps): 14 s on 4 vCPUs (AMD EPYC).", "r²SCAN single point with band energies, 3 runs (13 atoms, 4×4×4 k-mesh): from 8 s (bands at 11 k-points) to 10 s (bands at 30 k-points) on 4 vCPUs (AMD EPYC), summing to 28 s.", "Together these used 4.8 vCPU-minutes."]}}